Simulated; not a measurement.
{"formula": "Sr3Bi2V3O14", "space_group": "P-1", "property": "plasma frequency and Fermi velocity", "method": {"name": "r²SCAN", "program": "The DFT code and BoltzTraP2 26.3.1", "known_error": "In our tests on 28 metals, its plasma frequencies missed the measured ones by 13% in the median and were mostly too high, most of all in the magnets Fe and FeSn, at 1.7 and 2.6 times the measured."}, "notes": ["BoltzTraP2 interpolated the bands from 464 irreducible k-points. The sums over the Fermi surface are at 300 K, without spin–orbit coupling. The plasma frequency is Drude's, unscreened. All electrons are taken to have one mean free path λ, which isn't calculated. Correlations that make electrons heavier are left out."], "caution": "Some of these results are doubtful; see the notes after them.", "values": {"plasma_frequency_eV": 0.94, "rms_fermi_velocity_1e5_m_per_s": 1.56, "resistivity_times_mean_free_path_1e-16_ohm_m2": 88.4, "lowest_plasma_frequency_eV": 0.13, "highest_plasma_frequency_eV": 1.62, "resistivity_times_mean_free_path_along_best_axis_1e-16_ohm_m2": 30.2, "resistivity_times_mean_free_path_along_worst_axis_1e-16_ohm_m2": null}, "structure": {"cell": {"a": 7.039, "b": 7.122, "c": 13.818, "alpha": 96.68, "beta": 97.24, "gamma": 108.55}, "sites": [["Sr", "2i", 0.24, 0.3416, 0.3179], ["Sr", "2i", 0.2454, 0.9113, 0.0589], ["Sr", "2i", 0.2515, 0.7916, 0.5433], ["Bi", "2i", 0.2552, 0.621, 0.8173], ["Bi", "2i", 0.2532, 0.0943, 0.7993], ["V", "2i", 0.2391, 0.8487, 0.2942], ["V", "2i", 0.2376, 0.3864, 0.0578], ["V", "2i", 0.3013, 0.3383, 0.5823], ["O", "2i", 0.0276, 0.3932, 0.1058], ["O", "2i", 0.0843, 0.6278, 0.316], ["O", "2i", 0.1008, 0.9645, 0.2229], ["O", "2i", 0.1316, 0.3442, 0.4844], ["O", "2i", 0.1484, 0.7981, 0.7219], ["O", "2i", 0.1509, 0.1821, 0.9639], ["O", "2i", 0.2057, 0.1274, 0.6359], ["O", "2i", 0.3452, 0.5983, 0.0123], ["O", "2i", 0.3533, 1.0109, 0.3997], ["O", "2i", 0.3665, 0.5602, 0.6658], ["O", "2i", 0.37, 0.9218, 0.8968], ["O", "2i", 0.3909, 0.3262, 0.1485], ["O", "2i", 0.4117, 0.8104, 0.2222], ["O", "2i", 0.4742, 0.6578, 0.4464]], "relaxed_in": "r²SCAN", "starting_structure": "a calculated one from the Alexandria database"}, "ground_state": {"method": "r²SCAN", "program": "dft", "energy_above_hull_meV_per_atom": 50, "magnetic_order": "none"}, "notes_on_the_results": {"notes": ["The plasma frequency is 1.62 eV along b, 0.21 at 14° from the normal to the bc plane and 0.13 at 4° from the normal to the ab plane, with a root mean square of 0.94. On their own k-mesh, these sums have 0.20 states per eV and atom at the Fermi level.", "The resistivity times λ is 30.2 × 10⁻¹⁶ Ω m² along b, 1600 at 14° from the normal to the bc plane and 4400 at 4° from the normal to the ab plane, with a harmonic mean of 88.4. A product of over 999 isn't given as a value, since it is only rough, and the k-mesh's noise can make it far too low.", "A plasma frequency under 0.2 eV may be mostly the k-mesh's noise.", "Its free electrons move almost only along one direction. Such a metal often opens a gap by a Peierls distortion, which needs a larger cell or less symmetry than the relaxation allows.", "The remaining notes are on the crystal's structure and ground state.", "The ground state's Fermi level lies about 0.2 eV below a gap of about 2.9 eV, with 2 holes between them for every 44 atoms. A functional without exact exchange, or a high symmetry, can spread out a carrier that the real crystal traps."]}, "run_times": {"this_property": ["r²SCAN single point with band energies, 5 runs (44 atoms, 84 k-points): from 1.7 min (bands at 74 k-points) to 4.6 min (bands at 464 k-points) on 16 vCPUs (Intel Xeon), summing to 15 min.", "BoltzTraP2, band interpolation and Boltzmann transport, 3 runs (44 atoms, 2 bands): from 2 s (464 irreducible k-points) to 3 s (164 irreducible k-points) on 4 vCPUs (AMD EPYC), summing to 8 s.", "Together these used 4.0 vCPU-hours."]}}